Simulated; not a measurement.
{"formula": "Y6AuTe3S2", "space_group": "C2/m", "property": "optical response and colour of a metal", "method": {"name": "r²SCAN+rVV10", "program": "dft", "known_error": "In our tests on 21 metals, its reflectance near 633 nm missed the measured one by 4 percentage points in the median, but by 19 to 28 in copper, TiN and AuAl₂, and in an earlier test by 38 in VN."}, "notes": ["The spectrum is that of independent particles, without local fields or spin–orbit coupling. The free electrons' damping isn't calculated, but taken as 0.1 eV. The transitions between bands are smeared by 0.1 eV, and their lifetimes, which would smooth peaks and dips, are left out.", "A reflectance is a flat surface's at normal incidence, and the colour is that of its mirror reflection in daylight. They and ε are means over polarisations. The film is free-standing and has that mean ε, and the sunlight is AM1.5G. The sphere is far smaller than the wavelength, and a value for a range is a mean over photon energy.", "The lowest plasmon is taken as the first energy at which ε₁ rises through zero with an ε₂ under 2, or under 5 if that zero is sharp. The strongest peak of energy loss can lie far higher. Over 8 eV ε₁ often grazes zero, so the plasmon can be many eV wide, and another zero could have counted. Its energy hasn't been tested against measurement."], "values": {"unscreened_plasma_energy_of_free_electrons_eV": 2.38, "polarisation_of_plasmon_and_onset": "none, as they are those of the mean ε", "lowest_plasmon_eV": 15.76, "interband_onset_eV": null, "reflectance_percent": {"450 nm": 25, "550 nm": 31, "633 nm": 38, "650 nm": 40}, "permittivity_at_633_nm": {"ε1": 0.13, "ε2": 7.8}, "interband_ε2": {"0.5 eV": 33, "0.75 eV": 31, "1 eV": 26, "1.25 eV": 17, "1.5 eV": 11, "2 eV": 7.5, "3 eV": 5.6, "5 eV": 7.4}, "colour_CIELAB": {"L*": 63, "a*": 2, "b*": 10, "C*": 11}, "sunlight_absorbed_by_an_opaque_piece_percent": 56, "daylight_through_a_10_nm_film_percent": 52, "width_of_hyperbolic_range_eV": 0.0, "absorption_of_a_small_sphere_in_water_um2_per_um3": {"400 to 700 nm": 23, "700 to 1350 nm": 10}, "mean_interband_ε2_from_800_to_2500_nm": 24}, "structure": {"cell": {"a": 7.184, "b": 12.41, "c": 7.35, "beta": 108.88}, "sites": [["Y", "4i", 0.2624, 0, 0.7818], ["Y", "8j", 0.2396, 0.1673, 0.2181], ["Au", "2a", 0, 0, 0], ["Te", "2d", 0, 0.5, 0.5], ["Te", "4h", 0, 0.1677, 0.5], ["S", "4g", 0, 0.3341, 0]], "relaxed_in": "r²SCAN+rVV10", "starting_structure": "a calculated one from the Alexandria database"}, "ground_state": {"method": "r²SCAN+rVV10", "program": "dft", "energy_above_hull_meV_per_atom": 30, "magnetic_order": "none"}, "notes_on_the_results": {"notes": ["The mean ε₁ first rises through zero at 0.51 eV, but with an ε₂ of 37 that is too damped to count as a plasmon. The lowest zero that is sharp, or has little loss, is the plasmon at 15.76 eV.", "Up to 8 eV, the mean ε₂ of the transitions between bands has a local peak of 8.7 at 5.5 eV. It is already over 1 at 0.3 eV, the lowest energy that is looked at, so no onset is given. A clear window, in which it stays under 1 just above the plasmon, is looked for only where the plasmon lies under 5 eV.", "At 633 nm, by axis, ε is −0.81 + 8.0i at 26° from a, −0.63 + 6.9i along b and 1.8 + 8.5i at 45° from c. Depending on the polarisation, the reflectance runs from 36 to 40%, a contrast of 4 points.", "Between 0.5 and 5 eV, a small sphere of it in water absorbs with its most prominent peak at 2.45 eV, where its cross-section for each volume is 25 μm² per μm³ and ε is 1.2 + 5.9i for the polarisation that absorbs most. By 5 eV that cross-section has risen further, to 34. The sphere's plasmon needs ε₁ near −3.5 and a small ε₂.", "From 1.64 eV to 2.09 eV, ε₁ is negative for one polarisation and positive for another, and that is the widest of several such stretches. But to count as hyperbolic it has to be larger in size than ε₂ in both, and no such range is 0.05 eV wide. Within that stretch it comes nearest at 1.89 eV, where ε is −1.6 + 7.7i along b and 1.7 + 8.6i at 40° from c."]}, "run_times": {"this_property": ["r²SCAN+rVV10 single point with independent-particle optics (12 atoms, 6×6×6 k-mesh, 190 bands, k·p interpolation between the k-points): 76 s on 16 vCPUs (AMD EPYC)."]}}